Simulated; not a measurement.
{"fragment": "Ir(PF3)4", "formula": "IrP4F12", "covered_by": "P*, 8 in the cell, or 5.0 a nm²", "face": "Ir(111)", "about": "Part of a network of reactions for the thermal atomic layer deposition of Ir on itself. The slab was cut from the crystal at rev-vdW-DF2's lattice (a = 3.859 Å), and is 11.1 Å thick, with its lowest 67% of atoms held. In rev-vdW-DF2's tests of this slab with Cl, CO and an adatom, a finer k-mesh than the energies' moved an energy of adsorption by up to 0.02 eV (1.0%), a wider cell (where the site was the same) by 0.05 eV (2.3%), and more held layers by 0.06 eV (2.9%), where the percentages are of those energies' mean size.", "method": "Plane-wave PAW DFT in our DFT code. rev-vdW-DF2 made the structures and vibrations, from starts that learned potentials proposed, and r²SCAN+rVV10, optB88-vdW and RPBE are single points on those structures. optB88-vdW is close kin to rev-vdW-DF2, so their agreement shows little. RPBE has no dispersion, so it binds large fragments too weakly, to the slab and to each other. A star marks what is adsorbed. Energies are electronic, with no zero-point energy unless they say so. PET-MAD ran with D3 dispersion. The slab is Ir150, with its lowest 100 atoms held, in a cell of 1.61 nm² by 32.5 Å, with a dipole correction. Its k-mesh is 2×2 shifted for structures and 3×3 shifted for energies, which are extrapolated from a Gaussian smearing of 0.2 eV. Each energy had a search for lower electronic states. rev-vdW-DF2's also tested for a magnet, and the other methods have spin only where it found one. In a bond or a structure the slab's atoms are marked (s) and the layer's (l), and z is from the slab's highest atom under the layer alone. Atoms count as bonded within 1.22 times the sum of their covalent radii plus 0.1 Å, and hollows of different stacking aren't told apart. Wavenumbers are with the slab held still, so by the reduced mass the stretch of a bond to one of its atoms is too low, by up to about half where that atom is much the lighter. The layer is held still too, so the stretch of a heavy atom's bond to one of its light atoms can be several times too low. The layer serves as the surface. Its atoms stay near their places in the lowest arrangement found in which all touch the slab, and none of the slab's moves by over about 1.8 Å. Each energy is taken against that layer alone. Whatever the equation names is added to the whole layer. Whether such a layer would form, or last at a process's temperature, isn't tested here.", "the_layer_alone_in_rev-vdW-DF2": {"copies_by_their_bonds": {"P to 3 Ir": 8}}, "known_errors": ["Against 9 binding energies of H, O and small molecules on Ru, Rh and Ir, derived from measurements, the mean absolute error was 0.33 eV (29% of the mean size) in rev-vdW-DF2, 0.49 (43%) in r²SCAN+rVV10, 0.33 (29%) in optB88-vdW and 0.29 (25%) in RPBE. In rev-vdW-DF2, all of them were too strong. RPBE's error is mostly that of NH₃ and two alkanes, which it binds too weakly or not at all. In rev-vdW-DF2, 7 differences between them of over 0.2 eV (0.61 on average) were 25% off, and 100% had the right sign. So rev-vdW-DF2 missed our pass mark (0.2 eV and 25%, with differences under 50% off and 85% right in sign). Trends between faces are barely tested. No measured case had a halogen, a precursor or a large ligand, or was on Mo or a compound.", "In all 26 whole reactions that were checked against tabulated enthalpies (of metal halides, carbonyls and RuO₄), all four methods put the way from the gaseous precursor to the film too far uphill, by a mean 1.6 to 1.9 eV a molecule (47% to 57% of the mean size). Their spread doesn't show this error, and how it's shared among the steps is unknown.", "That check is of clean faces. Among spectators only two values were checked, water's binding among O on Ru and CO's barrier to burning among O on Rh (with 0.44 of a layer, against the measured 0.5), and the mean absolute error was 0.18 eV (20% of the mean size) in rev-vdW-DF2, 0.33 (37%) in r²SCAN+rVV10, 0.18 (21%) in optB88-vdW and 0.27 (30%) in RPBE. These are too few for a pass.", "A lower arrangement may exist. A fragment that is no step's reactant has seldom had such a start.", "Of 161 random states and tops on covered faces, a search twice as long from another seed found one lower by over 0.1 eV for 29 (18%), by 1.12 eV at most, and only a higher one for 25. It found one for 1 of the 2 that had none.", "In 14 random cases with no spin in the narrower cells, VASP's r²SCAN+rVV10 gave the saddles' heights over their two ends within 0.008 eV of this program's on average (1.0% of their mean size), and 0.04 eV at worst."], "search": "The learned potential PET-MAD relaxed 112 starts, and then 96 changes to the lowest. Another learned potential relaxed the lowest again, with more starts. DFT relaxed 4 of the proposed structures.", "reaction": "Ir(solid) + 12 HF(g) + 4 PH3(g) → Ir(PF3)4* + 12 H2(g)", "its_energy_eV": {"covered": {"rev-vdW-DF2": -8.18, "r²SCAN+rVV10": -9.63, "optB88-vdW": -8.95, "RPBE": -4.83, "range": "4.80 eV, 61% of their mean size (1.45 eV without RPBE)", "signs": "agree"}, "clean": {"rev-vdW-DF2": -8.85, "r²SCAN+rVV10": -10.86, "optB88-vdW": -9.38, "RPBE": -4.32}}, "rise_from_the_clean_face_eV": {"rev-vdW-DF2": 0.67, "r²SCAN+rVV10": 1.23, "optB88-vdW": 0.44, "RPBE": -0.51, "range": "1.74 eV, 244% of their mean size (0.79 eV without RPBE)", "signs": "differ, but only by RPBE's"}, "in_rev-vdW-DF2": {"bonded": "Ir to 1 P", "bonded_on_the_clean_face": "Ir to 3 Ir; F to 1 Ir (×3); P to 1 Ir (×3)", "bonds_to_the_slab_Å": {"Ir1–P(l)": [2.5]}, "own_bonds_Å": {"Ir1–P3": 2.24, "F2–P3": 1.58, "P3–F4": 1.57, "P3–F5": 1.56, "Ir1–P7": 2.25, "F6–P7": 1.56, "P7–F8": 1.56, "P7–F9": 1.56, "Ir1–P11": 2.25, "F10–P11": 1.57, "P11–F12": 1.57, "P11–F13": 1.58, "Ir1–P15": 2.25, "F14–P15": 1.58, "P15–F16": 1.57, "P15–F17": 1.57}, "bader_charge_e": 0.12, "bader_charges_e": {"Ir1": -0.24, "F2": -0.79, "P3": 2.46, "F4": -0.8, "F5": -0.8, "F6": -0.78, "P7": 2.53, "F8": -0.78, "F9": -0.78, "F10": -0.81, "P11": 2.46, "F12": -0.81, "F13": -0.79, "F14": -0.79, "P15": 2.46, "F16": -0.81, "F17": -0.81}, "work_function_eV": {"the_layer_alone": 5.35, "with_it": 4.77}, "wavenumbers_cm-1": "23 28 31 37 38 49 57 58 62 63 69 72 87 89 92 169 180 181 195 199 203 215 217 220 241 245 252 341 344 348 356 357 361 365 365 476 478 482 508 799 800 807 825 826 846 850 854 861 877 878 880", "structure_Å": "Ir1 0.00 0.00 4.03; F2 0.99 2.71 5.54; P3 0.53 2.18 4.12; F4 -0.61 3.23 3.86; F5 1.67 2.82 3.26; F6 -0.78 0.86 7.11; P7 0.08 -0.14 6.27; F8 1.46 0.07 6.98; F9 -0.35 -1.48 6.96; F10 1.11 -2.97 3.02; P11 1.47 -1.69 3.84; F12 2.93 -1.44 3.32; F13 1.86 -2.40 5.20; F14 -2.83 -0.73 5.46; P15 -2.18 -0.55 4.02; F16 -3.27 0.40 3.42; F17 -2.67 -1.90 3.39; P(l) 0.00 0.18 1.53"}, "doubts": ["Some of these results are doubtful; see the notes after them."], "notes_on_the_results": {"doubts": ["In rev-vdW-DF2 1 of 3 starts of Ir(PF3)4* on the clean face didn't stay as they were. The lowest of those became Ir(PF2)(PF3)2* + PF3* + F*, 1.99 eV below the given state, which may be short-lived."]}, "run_times": ["a search for a fragment's layers with the learned potential PET-MAD (179 atoms): 5,895 s on 16 vCPUs (AMD EPYC).", "anneals by molecular dynamics, and relaxations with a learned potential, and not DFT (158 atoms): 107 s on one shared H100.", "relaxations with a learned potential, and not DFT, 2 runs (158 to 175 atoms): 1 to 55 s each on one shared H100.", "rev-vdW-DF2 relaxation of a slab in our DFT code, 8 runs (158 to 175 atoms): 166 to 1,780 s each on 16 vCPUs (AMD EPYC, Intel Xeon).", "a run of our DFT code that needed more memory, 3 runs (158 to 175 atoms): 308 to 1,026 s each on 16 vCPUs (Intel Xeon).", "rev-vdW-DF2 single point on a slab in our DFT code, with a search for lower electronic states, 3 runs (158 to 175 atoms): 946 to 4,593 s each on 32 vCPUs (AMD EPYC, Intel Xeon).", "a search for a fragment's poses with the learned potential PET-MAD (175 atoms): 2,858 s on 16 vCPUs (Intel Xeon).", "r²SCAN+rVV10 single point on a slab in our DFT code, with a search for lower electronic states, 2 runs (158 to 175 atoms): 860 to 1,001 s each on 16 vCPUs (AMD EPYC).", "optB88-vdW single point on a slab in our DFT code, with a search for lower electronic states, 2 runs (158 to 175 atoms): 221 to 307 s each on 16 vCPUs (AMD EPYC).", "RPBE single point on a slab in our DFT code, with a search for lower electronic states, 2 runs (158 to 175 atoms): 238 to 382 s each on 16 vCPUs (Intel Xeon).", "rev-vdW-DF2 single point on a slab in our DFT code, with a search for lower electronic states (158 atoms): 123 s on 16 vCPUs (AMD EPYC).", "rev-vdW-DF2 force constants of an adsorbate by finite differences in our DFT code, 3 runs (175 atoms): 2,215 to 7,317 s each on 16 vCPUs (Intel Xeon)."]}